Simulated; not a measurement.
{"formula": "SrB2O4", "space_group": "Pbcn", "property": "point defect", "of": {"defect": "Ge on B's site"}, "method": {"name": "HSE06 supercell at one k-point, with the atoms held where r²SCAN left them after a search in PBEsol, and corrected for its size", "program": "VASP 6.6.1, with our DFT code for the band gap and the permittivities, and pydefect 0.10.1 for the correction"}, "notes": ["Charges from +1 to −1 were calculated, in a supercell of 112 atoms whose images lie 10.9 Å apart. There, at one mean-value k-point, away from Γ, VASP relaxed nine defect structures with PBEsol, and then, with r²SCAN, the best at each charge that the defect held. A relaxation stops, often at its first step in the second functional, once it is predicted to gain under 4 meV more in the first or 8 meV in the second, and that gain is counted. One that runs out of steps may have up to 50 meV left. The size correction (after Kumagai and Oba) uses a static permittivity of 5.4 to 7.4 by axis.", "Only the nearest neighbours are listed, so longer bonds may be left out.", "The remaining notes are on the crystal's structure and ground state.", "A real form can lie above another if it is made at high pressure or temperature. DFT can also misrank two forms, as r²SCAN puts rutile above anatase, and hcp Co above bcc.", "The gap in r²SCAN is typically 20 to 30% too narrow, by our tests."], "caution": "Some of these results are doubtful; see the notes after them.", "structure": {"cell": {"a": 12.033, "b": 4.343, "c": 6.583}, "sites": [["Sr", "4c", 0, 0.2382, 0.25], ["B", "8d", 0.1943, 0.3305, 0.6262], ["O", "8d", 0.091, 0.2364, 0.5944], ["O", "8d", 0.2112, 0.3503, 0.1471]], "relaxed_in": "r²SCAN", "starting_structure": "a measured one from the Crystallography Open Database"}, "values": {"host_band_gap_eV": 6.83, "stable_charges": [1, -1], "further_charges_may_be_stable": true, "transition_levels": [{"charges": "+1/-1", "above_valence_band_eV": 3.3, "below_conduction_band_eV": 3.53}]}, "ground_state": {"method": "r²SCAN", "program": "our DFT code", "energy_above_hull_meV_per_atom": 7, "magnetic_order": "none"}, "notes_on_the_results": {"notes": ["VASP then ran HSE06 on three of the defect's structures and on the perfect cell, with the atoms held. Those are the states that were stable in r²SCAN or might become so, and the hybrid hasn't tested any other charge. The valence-band top is the perfect cell's highest level, moved by r²SCAN's step from its k-point to the true top, and the gap of 6.8 eV is HSE06's by our DFT code.", "As the Fermi level rises through the gap, the defect's charge goes from +1 to −1. (+1/−1) lies 3.30 eV above the valence-band top and 3.53 eV below the conduction-band bottom. It takes more than one electron at once, but there the charge 0 lies 0.07 eV higher, so near that a negative U isn't shown.", "Counting from the valence-band top, the study from r²SCAN's energies, in the same gap, has (+1/−1) at 3.21 eV.", "At a charge of +1, it has 4 O at 1.69 to 1.92 Å, where B had 3 O at 1.33 to 1.41 Å, and lies 0.6 Å off the site, and one O atom has moved 0.7 Å towards the defect's site. At a charge of −1, it has 3 O at 1.81 to 1.92 Å, where B had 3 O at 1.33 to 1.41 Å, and lies 0.7 Å off the site, and 2 O atoms have moved 0.6 to 0.7 Å off their sites.", "HSE06 often makes so wide a gap too narrow, by a few tenths of an eV or, in the widest, by over 2 eV, so levels may lie further from one edge or both than is given, and one just inside the true gap may be missed.", "The remaining notes are on the crystal's structure and ground state.", "The crystal lies 7 meV per atom above another structure of this formula, one built by analogy with a form of SrB₂S₄, in space group P2_1/c."], "on_the_method": {"known_error": "Twenty donors' levels were 0.13 eV from measured ones on average, but the eight deeper than 0.1 eV were 0.3 off and the worst 1.2."}}, "run_times": {"this_property": ["Our DFT code, r²SCAN single point (28 atoms, 24 k-points): 12 s on 4 vCPUs (Intel Xeon 6975P-C).", "Our DFT code, HSE06 single point with band energies (28 atoms, 30 k-points, bands at 1 k-point): 88 s on 16 vCPUs (AMD EPYC).", "Our DFT code, r²SCAN single point with band energies (28 atoms, 64 k-points, bands at 4 k-points): 18 s on 4 vCPUs (AMD EPYC).", "Our DFT code, r²SCAN DFPT Γ-point phonons, permittivity and Born charges with their ground state (28 atoms, 24 k-points, further k-points of its own for the field's response): 5 s on one H100 GPU.", "pydefect, finite-size charge corrections, 10 runs: 2 to 4 s each on 4 vCPUs (AMD EPYC), summing to 31 s.", "Its runs, timed or not, include those on the perfect crystal, and the semilocal search for the defect's structures."]}}